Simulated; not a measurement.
{"formula": "Tl4OF2", "space_group": "I-42m", "property": "Bader charges", "method": {"name": "r²SCAN+rVV10, with Bader's analysis of the density", "program": "our DFT code", "known_error": "In our tests on over 100 crystals, our DFT code's and VASP's mean charges of an element differed by 0.01 e in the median, and by about 0.3 e at most, in perchlorates, where our DFT code's match a calculation with all the electrons."}, "notes": ["A Bader charge is not an oxidation state: in a salt it's usually smaller, and in an alloy it also counts how the atoms share the space.", "Our own script averages the atoms' charges, and gives any maximum of the density on a bond between two like atoms of a non-metal or metalloid to those atoms.", "The values leave out spin–orbit coupling.", "The remaining notes are on the crystal's structure and ground state.", "The gap in r²SCAN+rVV10 is typically 20 to 30% too narrow, by our tests."], "caution": "The crystal's structure or ground state is in some doubt; see the notes after the results.", "structure": {"cell": {"a": 6.566, "c": 7.297}, "sites": [["Tl", "8i", 0.2517, 0.2517, 0.4132], ["O", "2a", 0, 0, 0], ["F", "4d", 0, 0.5, 0.25]], "relaxed_in": "r²SCAN+rVV10", "starting_structure": "a calculated one from the Alexandria database"}, "values": {"mean_charges_e": {"Tl": 0.7, "O": -1.17, "F": -0.81}, "mean_basin_volumes_Å3": {"Tl": 28.2, "O": 16.1, "F": 14.3}}, "ground_state": {"method": "r²SCAN+rVV10", "program": "our DFT code", "energy_above_hull_meV_per_atom": 106, "magnetic_order": "none"}, "notes_on_the_results": {"notes": ["The remaining notes are on the crystal's structure and ground state.", "The crystal's relaxation moved far from the starting structure."]}, "run_times": {"this_property": ["Our DFT code, r²SCAN+rVV10 single point with Bader charges (7 atoms, 256 k-points): 22 s on 4 vCPUs (Intel Xeon)."]}}